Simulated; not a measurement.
{"material": "amorphous Al₆₆Si₃₄ oxynitride with 42% N", "family": "silicate glasses and oxynitrides", "design": {"base": "Al", "second": "Si", "second_percent": 34, "third": null, "third_percent": 0, "fourth": null, "fourth_percent": 0, "nitrogen": 42}, "nominal_atomic_percent": {"Al": 27.73, "N": 24.35, "O": 33.63, "Si": 14.28}, "method": "One cell of this glass, which learned potentials quenched from the melt and DFT then relaxed. One cell's values scatter about the glass's. Springs kept the hot anions from pairing. So fast a quench leaves more disorder than a real glass has, and the composition may really crystallise or unmix. VASP then calculated the cells in r²SCAN+rVV10 at one k-point, without spin. A cell counts as relaxed if no force is over 0.15 eV/Å. A learned potential proposes how the ions follow a strain or a field, and directions in which it slides are pinned. That can leave one cell's modulus a fifth too high. The moduli are Voigt's averages, an upper bound. Neighbours are counted within 1.32 times the cation's usual distance to its three nearest anions, and their means are over the cations. The mean bond length averages each kind of bond's median. The formation energy is from the elements' crystals and molecules, whose runs had their own cutoff and k-meshes, with no correction. The electrons' responses are plain r²SCAN's. The spectrum is of independent electrons on a finer mesh, with the empty bands raised by HSE06's shift. Tauc's line is fitted where α is 30,000 to 200,000 per cm, and no gap is given where it ends well below the cells' lowest transitions. The index is at 633 nm, from ε∞ in a finite field, with that spectrum's dispersion.", "check_against_measurements": {"summary": "Against measurements on dense films and bulk glasses of oxides and oxynitrides, this method's mean error, and its root-mean-square error in a change, were: density 1% low and 5% (45 cases); Young's modulus 18% low and 21% (29 cases); index 1% high and 3% (34 cases); dielectric constant κ 3% low and 37% (76 cases); Tauc gap 13% low and 23% (31 cases, and 1 with no value). Over amorphous materials of all sorts, they were 1% high and 2% for 50 bond lengths, and 1% high and 13% for 53 coordination numbers. No formation energy or thermal conductivity was compared.", "properties": {"density": {"bar": "met", "least_change_taken_as_resolved": "12%"}, "Young's modulus": {"bar": "missed, with an error in a change of 21% (23% among films), against a bar of 11% and 64% for predicting no change", "least_change_taken_as_resolved": "26%"}, "refractive index": {"bar": "missed, with an error in a change of 4.1% among films, against a bar of 3.5% and 19% for predicting no change", "least_change_taken_as_resolved": "7%"}, "dielectric constant κ": {"bar": "missed, with an error in a change of 37% (45% among films), against a bar of 15% and 90% for predicting no change", "least_change_taken_as_resolved": "57%"}, "Tauc gap": {"bar": "missed, with an error in a change of 23%, against a bar of 9% and 39% for predicting no change", "least_change_taken_as_resolved": "26%"}, "mean bond length": {"bar": "missed, with an error in a change of 2.7% among films, against a bar of 2% and 22% for predicting no change", "least_change_taken_as_resolved": "4%"}, "mean coordination number": {"bar": "missed, with an error in a change of 13% (15% among films), against a bar of 10% and 69% for predicting no change", "least_change_taken_as_resolved": "17%"}}}, "atoms_in_the_cell": {"Al": 28, "N": 24, "O": 34, "Si": 14}, "density_g_per_cm3": 3.047, "youngs_modulus_gpa": 175.057, "mean_coordination": 4.143, "mean_bond_length_angstrom": 1.797, "formation_energy_ev_per_atom": -2.282, "bulk_modulus_gpa": 135.211, "shear_modulus_gpa": 68.157, "failures": [], "structure_from_the_learned_potential": {"cubic_cell_side_angstrom": 10.331, "positions_angstrom": {"Al": [[1.296, 9.02, 5.595], [6.365, 2.177, 6.153], [7.467, 7.233, 7.191], [6.102, 9.738, 5.999], [9.848, 0.644, 1.294], [3.742, 7.858, 0.824], [0.448, 2.807, 5.585], [1.726, 6.423, 6.832], [5.796, 1.435, 10.117], [4.446, 5.17, 6.445], [3.154, 0.376, 0.036], [2.046, 1.669, 2.863], [0.185, 5.136, 9.466], [4.279, 3.078, 1.53], [9.932, 7.892, 0.552], [9.092, 3.397, 7.345], [10.006, 4.234, 2.228], [3.677, 0.634, 7.536], [0.954, 6.81, 3.521], [6.868, 6.238, 4.213], [8.701, 2.53, 10.138], [0.65, 1.167, 8.477], [6.86, 1.279, 2.695], [1.407, 2.768, 0.477], [4.619, 7.754, 5.947], [2.441, 5.355, 1.305], [5.039, 5.557, 9.859], [5.538, 8.727, 8.971]], "N": [[2.885, 1.93, 1.188], [5.907, 8.33, 7.171], [7.6, 1.071, 10.292], [2.919, 9.862, 6.147], [8.933, 4.074, 9.071], [9.526, 4.132, 5.747], [9.966, 8.935, 4.472], [4.11, 3.554, 3.392], [8.28, 6.723, 5.505], [6.716, 4.649, 3.291], [7.848, 9.818, 5.588], [9.781, 5.632, 3.318], [6.063, 2.591, 1.622], [7.97, 1.967, 6.968], [6.347, 10.011, 1.976], [0.015, 1.684, 10.18], [2.821, 9.375, 1.177], [4.732, 0.064, 9.329], [0.778, 0.225, 2.628], [6.674, 5.106, 0.333], [2.252, 8.525, 3.944], [7.262, 7.896, 3.51], [5.043, 9.086, 4.529], [10.009, 10.28, 7.494]], "O": [[4.887, 7.642, 2.162], [0.429, 8.617, 9.564], [5.586, 3.765, 5.767], [4.783, 2.788, 9.663], [8.7, 0.93, 2.822], [9.948, 1.218, 5.112], [0.624, 2.75, 2.233], [0.774, 6.373, 5.287], [8.856, 7.882, 7.925], [3.319, 0.754, 3.664], [0.618, 7.854, 2.042], [1.737, 2.89, 4.389], [5.429, 6.26, 5.331], [2.187, 5.37, 3.107], [7.075, 5.928, 8.281], [2.922, 4.713, 5.664], [4.715, 7.313, 9.728], [3.532, 2.416, 7.342], [0.396, 2.523, 7.34], [8.54, 3.569, 1.414], [0.822, 4.634, 0.761], [0.962, 5.591, 8.074], [2.267, 0.6, 8.807], [8.993, 9.37, 1.042], [4.366, 4.794, 8.26], [2.192, 3.505, 9.368], [9.24, 6.325, 10.216], [4.009, 4.733, 0.836], [2.4, 6.809, 0.538], [3.44, 6.795, 6.766], [1.028, 8.081, 7.058], [5.358, 0.84, 6.619], [7.007, 8.665, 9.921], [6.41, 2.041, 4.281]], "Si": [[8.37, 8.367, 4.732], [5.649, 3.556, 4.069], [2.776, 4.175, 4.171], [10.197, 8.69, 8.067], [7.423, 9.81, 0.607], [9.845, 0.18, 3.806], [9.587, 5.611, 5.019], [5.848, 8.668, 2.95], [8.836, 0.597, 6.463], [3.613, 3.321, 8.639], [7.911, 5.427, 9.569], [1.73, 9.11, 2.383], [3.446, 9.762, 4.53], [6.942, 4.092, 1.678]]}}, "structure_relaxed_by_dft": {"cubic_cell_side_angstrom": 10.341, "positions_angstrom": {"Al": [[1.285, 9.013, 5.578], [6.352, 2.173, 6.157], [7.479, 7.224, 7.199], [6.104, 9.746, 6.009], [9.854, 0.638, 1.3], [3.738, 7.865, 0.814], [0.462, 2.804, 5.602], [1.726, 6.449, 6.838], [5.803, 1.438, 10.114], [4.446, 5.163, 6.454], [3.153, 0.376, 0.023], [2.06, 1.673, 2.865], [0.203, 5.137, 9.472], [4.289, 3.085, 1.511], [9.945, 7.901, 0.557], [9.099, 3.409, 7.344], [10.027, 4.242, 2.231], [3.655, 0.645, 7.527], [0.979, 6.805, 3.514], [6.897, 6.231, 4.229], [8.708, 2.539, 10.158], [0.635, 1.166, 8.493], [6.874, 1.282, 2.702], [1.411, 2.773, 0.482], [4.663, 7.728, 5.945], [2.45, 5.358, 1.295], [5.059, 5.569, 9.865], [5.544, 8.736, 8.978]], "N": [[2.897, 1.926, 1.182], [5.93, 8.332, 7.18], [7.606, 1.068, 10.303], [2.861, 9.918, 6.136], [8.947, 4.082, 9.083], [9.558, 4.139, 5.748], [9.976, 8.953, 4.485], [4.113, 3.548, 3.386], [8.303, 6.729, 5.514], [6.726, 4.648, 3.306], [7.846, 9.844, 5.581], [9.804, 5.643, 3.32], [6.074, 2.594, 1.614], [7.964, 1.988, 6.967], [6.359, 10.018, 1.991], [0.013, 1.689, 10.201], [2.815, 9.384, 1.161], [4.738, 0.069, 9.33], [0.778, 0.228, 2.639], [6.691, 5.114, 0.344], [2.256, 8.527, 3.935], [7.254, 7.901, 3.533], [5.034, 9.078, 4.552], [9.975, 10.296, 7.536]], "O": [[4.88, 7.662, 2.158], [0.422, 8.63, 9.577], [5.574, 3.759, 5.774], [4.795, 2.798, 9.673], [8.712, 0.94, 2.832], [9.965, 1.217, 5.135], [0.653, 2.769, 2.236], [0.789, 6.395, 5.285], [8.865, 7.873, 7.931], [3.328, 0.738, 3.646], [0.618, 7.865, 2.049], [1.75, 2.876, 4.402], [5.465, 6.239, 5.354], [2.198, 5.364, 3.099], [7.078, 5.921, 8.292], [2.93, 4.718, 5.663], [4.72, 7.322, 9.735], [3.533, 2.431, 7.351], [0.387, 2.517, 7.356], [8.555, 3.573, 1.42], [0.823, 4.645, 0.763], [0.968, 5.597, 8.071], [2.258, 0.614, 8.812], [9.002, 9.378, 1.049], [4.373, 4.804, 8.27], [2.195, 3.522, 9.389], [9.256, 6.333, 10.234], [4.025, 4.746, 0.834], [2.394, 6.815, 0.525], [3.445, 6.811, 6.755], [1.021, 8.103, 7.068], [5.342, 0.832, 6.615], [7.006, 8.668, 9.941], [6.407, 2.039, 4.283]], "Si": [[8.381, 8.38, 4.738], [5.647, 3.556, 4.072], [2.783, 4.169, 4.173], [10.196, 8.704, 8.08], [7.427, 9.817, 0.615], [9.853, 0.188, 3.821], [9.608, 5.618, 5.017], [5.849, 8.674, 2.961], [8.827, 0.605, 6.479], [3.617, 3.332, 8.654], [7.926, 5.435, 9.587], [1.735, 9.122, 2.379], [3.438, 9.771, 4.542], [6.953, 4.097, 1.688]]}}, "run_times": ["melt and quench on the learned potential PET-MAD-S 1.6 (with VASP's single points, to correct its pressure), 6 runs (100 atoms): 5,407 to 8,037 s each on 4 vCPUs (AMD EPYC).", "r²SCAN+rVV10 relaxation in VASP, 6 runs (100 atoms): 181 to 380 s each on 16 vCPUs (AMD EPYC, Intel Xeon).", "r²SCAN response to a field in VASP, 4 runs (100 atoms): 422 to 983 s each on 16 vCPUs (AMD EPYC, Intel Xeon).", "r²SCAN+rVV10 force constants in VASP, 4 runs (100 atoms): 369 to 689 s each on 16 vCPUs (AMD EPYC, Intel Xeon).", "r²SCAN+rVV10 elastic constants in VASP, 6 runs (100 atoms): 587 to 1,002 s each on 16 vCPUs (AMD EPYC, Intel Xeon).", "HSE06 levels in VASP, 4 runs (100 atoms): 99 to 146 s each on 16 vCPUs (AMD EPYC, Intel Xeon).", "r²SCAN optical spectrum in VASP, 4 runs (100 atoms): 317 to 472 s each on 16 vCPUs (AMD EPYC, Intel Xeon)."]}